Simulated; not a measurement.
{"series": "The ions of Ge(NMe2)X3, in the gas", "what_changes": "the ligand X", "about": "These values are gathered from the members' own records, and the series may have further members that aren't given here. A pair of members is compared in the methods that have both. The methods disagree on it if two put it in opposite orders, each by more than any stated margin, and it's otherwise too close to tell if one is within that margin. Signs are counted likewise. A percentage is null where the mean size is within the margin. Agreement between methods doesn't show that they're right.", "quantities": [{"quantity": "the vertical ionisation energy, in eV", "methods_and_checks": ["Single points in PySCF, in a triple-zeta basis with diffuse functions (quadruple zeta for CCSD(T)), on ωB97X-D3(BJ) structures, with a shared spin–orbit shift and, unless the value is vertical, zero-point energy. A member may never have been made. The check that follows covers only the members that are marked as within it. On 58 measured vertical ionisation energies of main-group molecules (all closed-shell, and mostly halides, hydrides and organics), ωB97M-V is off by a mean of 0.14 eV (1.3%), which passes the limit of 3% that was set beforehand, as do its trends."], "members": [{"member": "GeH3(NMe2) (X = H)", "ωB97M-V": 8.34, "PBE0-D3(BJ)": 8.18, "r²SCAN-D4": 8.09, "B2GP-PLYP-D3(BJ)": 8.33, "CCSD(T)": 8.41}, {"member": "GeMe3(NMe2) (X = Me)", "ωB97M-V": 7.85, "PBE0-D3(BJ)": 7.66, "r²SCAN-D4": 7.55, "B2GP-PLYP-D3(BJ)": 7.84, "CCSD(T)": 7.93}, {"member": "GeCl3(NMe2) (X = Cl)", "ωB97M-V": 9.18, "PBE0-D3(BJ)": 9.02, "r²SCAN-D4": 8.91, "B2GP-PLYP-D3(BJ)": 9.19, "CCSD(T)": 9.28}], "agreement": {"margin": 0.05, "all methods": {"on_each_member's_sign": {"agree": 3, "disagree": 0}, "on_each_pair's_order": {"agree": 3, "disagree": 0}}, "PBE0-D3(BJ) against ωB97M-V": {"on_each_member's_sign": {"agree": 3, "disagree": 0}, "on_each_pair's_order": {"agree": 3, "disagree": 0}, "mean_difference": -0.17, "mean_absolute_difference_as_percent_of_the_mean_size": 2.0, "mean_absolute_difference_in_changes_between_members_as_percent_of_their_mean_size": 2.3}, "r²SCAN-D4 against ωB97M-V": {"on_each_member's_sign": {"agree": 3, "disagree": 0}, "on_each_pair's_order": {"agree": 3, "disagree": 0}, "mean_difference": -0.273, "mean_absolute_difference_as_percent_of_the_mean_size": 3.2, "mean_absolute_difference_in_changes_between_members_as_percent_of_their_mean_size": 3.8}, "B2GP-PLYP-D3(BJ) against ωB97M-V": {"on_each_member's_sign": {"agree": 3, "disagree": 0}, "on_each_pair's_order": {"agree": 3, "disagree": 0}, "mean_difference": -0.00333, "mean_absolute_difference_as_percent_of_the_mean_size": 0.1, "mean_absolute_difference_in_changes_between_members_as_percent_of_their_mean_size": 1.5}, "CCSD(T) against ωB97M-V": {"on_each_member's_sign": {"agree": 3, "disagree": 0}, "on_each_pair's_order": {"agree": 3, "disagree": 0}, "mean_difference": 0.0833, "mean_absolute_difference_as_percent_of_the_mean_size": 1.0, "mean_absolute_difference_in_changes_between_members_as_percent_of_their_mean_size": 2.3}}}, {"quantity": "the adiabatic ionisation energy, in eV", "methods_and_checks": ["Single points in PySCF, in a triple-zeta basis with diffuse functions (quadruple zeta for CCSD(T)), on ωB97X-D3(BJ) structures, with a shared spin–orbit shift and, unless the value is vertical, zero-point energy. A member may never have been made. Each ion has the lowest form that any start reached. Other isomers weren't searched for, and may lie lower. The check that follows covers only the members that are marked as within it. On 34 measured adiabatic ionisation energies of main-group molecules (mostly small hydrides, halides and alkyls, and none of Ga, In, Sn or Zn), ωB97M-V is off by a mean of 0.16 eV (1.6%), which passes the limit of 3% that was set beforehand, as do its trends."], "members": [{"member": "GeH3(NMe2) (X = H)", "ωB97M-V": 7.72, "PBE0-D3(BJ)": 7.58, "r²SCAN-D4": 7.5, "B2GP-PLYP-D3(BJ)": 7.71, "CCSD(T)": 7.82}, {"member": "GeMe3(NMe2) (X = Me)", "ωB97M-V": 7.22, "PBE0-D3(BJ)": 7.05, "r²SCAN-D4": 6.97, "B2GP-PLYP-D3(BJ)": 7.21, "CCSD(T)": 7.34}, {"member": "GeCl3(NMe2) (X = Cl)", "ωB97M-V": 8.46, "PBE0-D3(BJ)": 8.32, "r²SCAN-D4": 8.22, "B2GP-PLYP-D3(BJ)": 8.48, "CCSD(T)": 8.58}], "agreement": {"margin": 0.05, "all methods": {"on_each_member's_sign": {"agree": 3, "disagree": 0}, "on_each_pair's_order": {"agree": 3, "disagree": 0}}, "PBE0-D3(BJ) against ωB97M-V": {"on_each_member's_sign": {"agree": 3, "disagree": 0}, "on_each_pair's_order": {"agree": 3, "disagree": 0}, "mean_difference": -0.15, "mean_absolute_difference_as_percent_of_the_mean_size": 1.9, "mean_absolute_difference_in_changes_between_members_as_percent_of_their_mean_size": 2.4}, "r²SCAN-D4 against ωB97M-V": {"on_each_member's_sign": {"agree": 3, "disagree": 0}, "on_each_pair's_order": {"agree": 3, "disagree": 0}, "mean_difference": -0.237, "mean_absolute_difference_as_percent_of_the_mean_size": 3.0, "mean_absolute_difference_in_changes_between_members_as_percent_of_their_mean_size": 2.4}, "B2GP-PLYP-D3(BJ) against ωB97M-V": {"on_each_member's_sign": {"agree": 3, "disagree": 0}, "on_each_pair's_order": {"agree": 3, "disagree": 0}, "mean_difference": 0.0, "mean_absolute_difference_as_percent_of_the_mean_size": 0.2, "mean_absolute_difference_in_changes_between_members_as_percent_of_their_mean_size": 2.4}, "CCSD(T) against ωB97M-V": {"on_each_member's_sign": {"agree": 3, "disagree": 0}, "on_each_pair's_order": {"agree": 3, "disagree": 0}, "mean_difference": 0.113, "mean_absolute_difference_as_percent_of_the_mean_size": 1.5, "mean_absolute_difference_in_changes_between_members_as_percent_of_their_mean_size": 1.6}}}, {"quantity": "the peak of the total cross section for ionisation by electrons, in Å²", "methods_and_checks": ["The binary-encounter-Bethe (BEB) model, on PySCF's Hartree–Fock orbitals with its threshold moved to DFT's ionisation energy, or on G₀W₀'s levels from ωB97X-D3(BJ). Both have core potentials beyond Ne. On 13 measured peak cross sections of main-group molecules (etchants, CO2 and halides of Si, Ga, Ge and Sn), BEB on Hartree–Fock's levels is off by a mean of 1.54 Å² (20.6%), and it misses the limits that were set beforehand (20% in values, 50% in their differences, and 85% of those with the right sign). On those 13, BEB on G₀W₀'s levels is off by 22.7%, and misses the limits too. On 7 more (alcohols, oxides of nitrogen and C2H2), which are too few to judge, the two are off by 12.5% and 20.6%, or 16.1% and 19.5% with a rough value for SiMe4."], "members": [{"member": "GeH3(NMe2) (X = H)", "BEB on Hartree–Fock's levels": 12.3, "BEB on G₀W₀'s levels": 13.3}, {"member": "GeMe3(NMe2) (X = Me)", "BEB on Hartree–Fock's levels": 20.0, "BEB on G₀W₀'s levels": 22.2}, {"member": "GeCl3(NMe2) (X = Cl)", "BEB on Hartree–Fock's levels": 18.9, "BEB on G₀W₀'s levels": 21.2}], "agreement": {"BEB on G₀W₀'s levels against BEB on Hartree–Fock's levels": {"on_each_member's_sign": {"agree": 3, "disagree": 0}, "on_each_pair's_order": {"agree": 3, "disagree": 0}, "mean_difference": 1.83, "mean_absolute_difference_as_percent_of_the_mean_size": 10.7, "mean_absolute_difference_in_changes_between_members_as_percent_of_their_mean_size": 16.9}}}, {"quantity": "the mean static electronic polarisability, in Å³", "methods_and_checks": ["ωB97M-V without its VV10 term, in PySCF, with all electrons in x2c-TZVPPall and diffuse functions. The polarisability is the electronic part alone, from the dipole in small static fields. The check that follows covers only the members that are marked as within it. On 16 measured polarisabilities (of hydrides, halides, three metallocenes and OsO4), ωB97M-V is off by a mean of 0.31 Å³ (3.6%), which passes the limit of 6% that was set beforehand, as do its trends."], "members": [{"member": "GeH3(NMe2) (X = H)", "ωB97M-V": 10.2}, {"member": "GeMe3(NMe2) (X = Me)", "ωB97M-V": 15.4}, {"member": "GeCl3(NMe2) (X = Cl)", "ωB97M-V": 15.5}]}]}